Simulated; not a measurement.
{"formula": "CuAs2O6", "space_group": "C2/m", "property": "electronic permittivity and Born charges", "method": {"name": "HSE06 perturbation theory, with the ions held, on the structure from r²SCAN, in its magnetic order", "program": "dft", "known_error": "In our tests of HSE06 on 15 magnetic insulators, beside four in which it gave no value or didn't finish, the electronic permittivity was typically 6% from the measured one, and no crystal's mean error was much over 10%, except in two compounds of Eu, whose values were 20 and 51% too high."}, "notes": ["The indices and the reflectance, at normal incidence, hold well below the gap and above the vibrations, and the polarisability is by Clausius and Mossotti's relation. A single permittivity is a mean over directions, and the single index and the reflectance follow from the mean electronic permittivity. The principal indices are listed lowest first, and the birefringence is their spread.", "Tensors have x along a and y in the plane of a and b, and a Born tensor is that of the atom at its site's listed position, with a row for each direction of the field. An element's sites are numbered in the structure's order.", "The structure's stability wasn't tested in HSE06.", "The remaining notes are on the crystal's structure and ground state.", "r²SCAN can choose the wrong magnetic order, or give one to a crystal that really has none."], "caution": "Some of these results are doubtful; see the notes after them.", "values": {"electronic_permittivity": 3.92, "refractive_index": 1.98, "principal_refractive_indices": [1.882, 2.007, 2.05], "birefringence": 0.168, "reflectance_below_the_gap": 0.108, "electronic_polarisability_Å3_per_formula_unit": 10.5, "electronic_permittivity_tensor": [[3.96, 0, 0.16], [0, 4.2, 0], [0.16, 0, 3.61]], "born_charges_e": [{"site": "Cu", "mean": 2.5, "tensor": [[2.08, 0, 0.18], [0, 2.57, 0], [0.2, 0, 2.86]]}, {"site": "As", "mean": 4.47, "tensor": [[5.04, 0, 0.2], [0, 5.02, 0], [0.04, 0, 3.37]]}, {"site": "O1", "mean": -1.82, "tensor": [[-1.68, 0, 0.29], [0, -2.33, 0], [0.38, 0, -1.43]]}, {"site": "O2", "mean": -1.96, "tensor": [[-2.2, 0.24, -0.29], [0.28, -1.98, -0.53], [-0.26, -0.57, -1.68]]}]}, "structure": {"cell": {"a": 4.89, "b": 8.124, "c": 4.526, "beta": 96.08}, "sites": [["Cu", "2a", 0, 0, 0], ["As", "4h", 0, 0.334, 0.5], ["O", "4i", 0.3878, 0, 0.7229], ["O", "8j", 0.1623, 0.1807, 0.2749]], "relaxed_in": "r²SCAN", "starting_structure": "a calculated one, made by putting other elements into a structure from the Materials Project or the Crystallography Open Database and relaxing it with the learned potential PET-OMat"}, "ground_state": {"method": "r²SCAN", "program": "dft", "energy_above_hull_meV_per_atom": 0, "magnetic_order": "antiferromagnetic"}, "notes_on_the_results": {"notes": ["Where the gap without exact exchange is narrow or closed, as it is here, HSE06's electronic permittivity can be far off.", "The remaining notes are on the crystal's structure and ground state.", "The crystal's relaxation began in space group P-31m with 9 atoms in the primitive cell, and didn't keep that symmetry.", "Learned potentials relaxed some other structures of this formula and put them higher, and DFT didn't calculate them, so one may still be lower.", "Against the structure on which the magnetic orders were first compared, the lowest one's relaxation strains the crystal by up to 6.8% and shifts atoms by up to 0.12 Å.", "Without a U, the gap in r²SCAN of a compound with moments on an open d shell can be several times too narrow."]}, "run_times": {"this_property": ["HSE06 single point (18 atoms, 48 k-points, spin-polarised): 51 s on 16 vCPUs (Intel Xeon).", "HSE06 DFPT permittivity and Born charges with their ground state (18 atoms, 48 k-points, further k-points of its own for the field's response, spin-polarised): 3.9 min on 32 vCPUs (AMD EPYC).", "Together these used 2.3 vCPU-hours."]}}